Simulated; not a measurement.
{"formula": "Rb2MnTeO6", "space_group": "P-31c", "property": "refractive index and optical absorption", "method": {"name": "r²SCAN+U by independent particles, moved to HSE06's gap, without excitons, local fields, phonons or spin–orbit coupling", "program": "dft", "known_error": "We have no test on magnets, and in our tests on 54 other crystals with direct gaps over 1.2 eV, it missed the refractive index measured below the gap by 3% on average."}, "notes": ["In a magnet one shift for all transitions is crude, and those within an ion's own shell, which colour many such crystals, are missing. If p, d or f levels of Te form a band edge, spin–orbit coupling mixes them, which can brighten a weak or forbidden transition, though not one that parity forbids, and can shrink the spread between polarisations.", "The onsets share the error of HSE06's gap. In our tests on 44 magnetic insulators of 3d metals, HSE06 missed the measured gap, mostly an edge of absorption, by 0.7 eV on average, and was usually too wide.", "The remaining notes are on the crystal's structure and ground state.", "In our tests on oxides, the gap in r²SCAN with a U missed measured ones by 0.5 eV on average, and was about as often too wide as too narrow.", "r²SCAN+U can choose the wrong magnetic order, or give one to a crystal that really has none."], "caution": "Some of these results are doubtful; see the notes after them.", "values": {"refractive_index_at_long_wavelengths": 1.92, "electronic_permittivity": 3.68, "refractive_index_at_589_nm": 1.98, "refractive_index_at_589_nm_by_polarisation": {"across c": 2.03, "along c": 1.89}, "birefringence_at_long_wavelengths": 0.114, "birefringence_at_589_nm": 0.141, "abbe_number": 19, "onset_of_direct_absorption_at_1_per_μm_eV": 3.89, "onset_above_band_gap_eV": 0.02, "onset_of_direct_absorption_at_10_per_μm_eV": 4.12, "direct_absorption_at_589_nm_per_μm": 0, "efficiency_of_an_ideal_solar_cell_0.5_μm_thick_by_direct_absorption_percent": 0.1}, "structure": {"cell": {"a": 5.243, "c": 12.907}, "sites": [["Rb", "4f", "1/3", "2/3", 0.5397], ["Mn", "2c", "1/3", "2/3", 0.25], ["Te", "2a", 0, 0, 0.25], ["O", "12i", 0.0665, 0.3354, 0.1654]], "relaxed_in": "r²SCAN+U (U = 1.7 eV on Mn)", "starting_structure": "a guess, made by putting other elements into another crystal's structure, and relaxing or resizing it with learned potentials"}, "ground_state": {"method": "r²SCAN+U", "program": "dft", "energy_above_hull_meV_per_atom": 0, "magnetic_order": "antiferromagnetic"}, "notes_on_the_results": {"notes": ["Every transition is moved up by 1.22 eV, which makes the least direct gap 3.89 eV, as in HSE06. The band gap in HSE06 is 3.87 eV, and without phonons nothing is absorbed between the two.", "The transition across r²SCAN+U's least direct gap is weak: its Kane energy 2|p|²/m is 0.12 eV, as a mean over polarisations (0.19 across c and 0.00 along c). That is summed over the 2 transitions within about 0.03 eV of the lowest. The first transition at that point whose mean Kane energy is 1 eV or more lies 0.38 eV higher.", "Some polarisation reaches 1 per μm at 3.89 eV, and at 4.07 eV all of them do, a spread of 0.18 eV.", "Up to 11 eV, the mean ε₂, smoothed by 0.1 eV, has peaks of 3.4 at 4.3 eV, 4.4 at 6.4 eV and 1.9 at 8.2 eV.", "The order of its spins splits polarisations that the given structure makes alike, so the spread of the onsets is unsure, and the birefringence may owe something to that order."]}, "run_times": {"this_property": ["HSE06 single point with band energies (40 atoms, 18 k-points, bands at 8 k-points, spin-polarised): 1.8 min on 32 vCPUs (AMD EPYC).", "r²SCAN+U single point with independent-particle optics (40 atoms, 72 k-points, 317 bands, k·p interpolation between the k-points, spin-polarised): 5.2 min on 16 vCPUs (Intel Xeon).", "r²SCAN+U single point with independent-particle optics (40 atoms, 72 k-points, 1 k-point for the optics, 85 empty bands, spin-polarised): 95 s on 16 vCPUs (Intel Xeon).", "Together these used 2.8 vCPU-hours."]}}